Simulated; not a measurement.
{"formula": "Nb5Ge3B", "space_group": "P6_3/mcm", "property": "electron–phonon coupling and superconductivity", "method": {"name": "Harmonic phonons and their coupling to the electrons by linear response in r²SCAN, without spin–orbit coupling, and then the isotropic Eliashberg equations, with an assumed μ* of 0.13, the conventional value (arXiv:cond-mat/9604124), which we take at the phonons' root mean square energy", "program": "dft", "known_error": "In our tests on 39 superconductors it gave 0.3 to 5.5 times the measured transition temperature, and typically 1.3 times, on 20 its λ was typically 1.5 times the value inferred from experiment, and a few metals that hardly superconduct, or don't, got transitions of up to 12 K."}, "notes": ["The mesh of phonons stands for a supercell 15 Å wide. The electrons' smearing of 0.4 eV, with which the phonons were calculated, can hide a weak charge-density wave. For the sums over the Fermi surface, the phonons and their coupling were interpolated onto a much denser mesh.", "Our own script gets the gap at 0 K, which is Δ and not 2Δ, from the isotropic transition by Mitrović's fit, the coherence length from that gap, and the penetration depth from λ and the plasma energy, as means over directions for a crystal without defects."], "caution": "Some of these results are doubtful; see the notes after them.", "values": {"electron_phonon_coupling_lambda": 0.54, "lambda_by_the_element_that_moves": {"Nb": 0.33, "Ge": 0.17, "B": 0.04}, "three_lowest_branches_share_of_lambda_percent": 7, "most_strongly_coupled_share_of_the_zone_that_gives_half_of_lambda_percent": 45, "superconducting_temperature_K": 2.4, "superconducting_temperature_at_other_mu_star_K": {"0.10": 3.8, "0.16": 1.4}, "superconducting_temperature_anisotropic_K": 2.5, "superconducting_temperature_by_mcmillans_formula_K": 2.7, "superconducting_temperature_by_allen_and_dynes_formula_K": 2.7, "superconducting_gap_meV": 0.37, "gap_spread_percent": 29, "london_penetration_depth_nm": 69, "coherence_length_nm": 140, "sommerfeld_coefficient_with_phonon_enhancement_mJ_per_K2_per_mol_of_formula_units": 17, "states_of_both_spins_at_fermi_level_per_eV_per_atom": 0.51, "plasma_energy_eV": 3.6, "root_mean_square_fermi_speed_1e6_m_per_s": 0.38, "coupling_weighted_logarithmic_mean_phonon_energy_meV": 22, "coupling_weighted_root_mean_square_phonon_energy_meV": 28, "lambda_times_mean_square_phonon_energy_meV2": 420, "phonon_energy_below_which_half_of_lambda_lies_meV": 20, "highest_phonon_energy_meV": 73}, "structure": {"cell": {"a": 7.743, "c": 5.325}, "sites": [["Nb", "4d", "1/3", "2/3", 0], ["Nb", "6g", 0.2442, 0, 0.25], ["Ge", "6g", 0.5993, 0, 0.25], ["B", "2b", 0, 0, 0]], "relaxed_in": "r²SCAN", "starting_structure": "a calculated one from the Materials Project"}, "ground_state": {"method": "r²SCAN", "program": "dft", "energy_above_hull_meV_per_atom": 0, "magnetic_order": "none"}, "notes_on_the_results": {"notes": ["The density of states is averaged over much less than 0.1 eV, and a mean over that range differs from it.", "The anisotropic transition temperature is from equations that let the gap vary over the Fermi surface, and follow the density of states away from the Fermi level. At a quarter of that temperature, the middle 90% of the states at the Fermi level have gaps of 0.32 to 0.43 meV, a spread of 29% of their mean.", "With an eighth of the points on the mesh for the Fermi surface, λ comes out 25% lower, and the transition 2.0 K lower. The density of states on the mesh for the Fermi surface is 5% above the converged one, so λ is probably about as much too high. The figure that is given for the states at the Fermi level is the converged one, and not the mesh's. The phonons' own mesh wasn't refined. At q = (0, 0, 0.5) and q = (0.5, 0, 0.5) in the reciprocal axes of the cell that is given, where a distortion would double the primitive cell, the phonons are merely interpolated, so an instability there could be missed."]}, "run_times": {"this_property": ["r²SCAN single point, 2 runs (18 atoms): 9 s (45 k-points) and 34 s (490 k-points) on 4 vCPUs (Intel Xeon).", "r²SCAN relaxation (18 atoms, 175 k-points, 2 steps): 17 s on 4 vCPUs (Intel Xeon Platinum 8488C).", "r²SCAN DFPT electron–phonon coupling with its ground state, Boltzmann resistivity and Eliashberg equations (18 atoms, 96 k-points, 12-point q-mesh, 2,592-point fine k- and q-mesh): 98 min on 60 vCPUs (AMD EPYC).", "Together these used 98 vCPU-hours."]}}